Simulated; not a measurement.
{"material": "ZrO2 with Y on 6.25% of the cation sites and compensating vacancies on 1.56% of the O sites, as a (001) film at -3% biaxial strain", "series": ["Fluorite oxides with 2 Y on cation sites and 1 anion vacancy, in a cell of 32 formula units, as a (001) film at -3% strain: the host changes", "ZrO2 with 2 X on cation sites and 1 anion vacancy, in a cell of 32 formula units, as a (001) film at -3% strain: the element X changes", "ZrO2 with 2 Y on cation sites and 1 anion vacancy, in a cell of 32 formula units, as a (001) film: the strain changes"], "method": "Plane-wave PAW DFT in our DFT code, with static nuclei, in a neutral periodic cell of 32 formula units, Zr30Y2O63. Structures were searched with the learned potential PET-MAD, which also proposed the steps, and relaxed on r²SCAN+rVV10's forces at the k-point (¼, ¼, ¼). Values in r²SCAN, PBEsol and LDA are each relaxed again in that functional, on its own lattice, and HSE06's are single points on the r²SCAN+rVV10 structures. Energies, gaps and charges are taken on four k-points that include Γ, after a search for lower electronic states, which also tries spin in the main method, and in the others if the gap is narrow. A gap is between the last filled and the first empty level there, a defect's included. The smooth cutoff is centred at 570 eV, or 510 eV in HSE06. The film is a bulk cell with no surfaces, whose plane is held at this strain from the same composition's stress-free polar phase (positive is tensile). It can stretch and shear out of that plane. The polar phase's long axis is a, its polar and spacer layers alternate along b, and its polar axis is c. Space groups are those of the pure oxides. Each phase was tested for a plateau by relaxing its atoms further, towards 0.001 eV/Å, and then its cell if they moved, and any fall of over 0.5 meV per formula unit was kept. The cations are in one fixed quasi-random arrangement. Coordinations are Hoppe's effective ones, with their weighted bond lengths. PET-MAD tried each compensating vacancy or guest anion on each site in turn, separately in each stress-free phase. The search for the tetragonal phase leans against forms in which Hf and Zr lose their eighth bond, and of two searches for a sevenfold phase, one that keeps it whole is preferred to one that half collapses. Each rival phase is clamped to the same plane, in the lowest of the orientations that fit it best. The polar phase has the film's named orientation, and is listed again in its own lowest one, which is the fair match for its rivals. Lattices are in the first one's axes. The orientations that are tried follow the pure phase's shape and symmetry, so with dopants or vacancies an untried one can lie lower. The other methods keep the main one's orientations, which needn't be their lowest, as the functionals differ in how far they favour a denser one. A phase that wasn't found may last in an orientation that fits less well. Two cells' levels are lined up by the mean electrostatic potential at their O atoms. There is no vibrational, surface or interface energy.", "known_errors": ["The checks against measurements give mean differences, for r²SCAN+rVV10 unless another method is named. Our marks were set beforehand. A value's is in brackets, and changes between compositions or stresses have to be within 50% of their size, with 80% going the right way.", "The polar phase's lattice constants, against measured ones of HfO2 with Ce, Y or Zr and of ZrO2: 0.6% off on 16 values (mark 1%). This met our marks.", "The HSE06 gap, against a film of Hf0.5Zr0.5O2: 6% too high on 1 value (mark 10%). This met our marks.", "The tetragonal phase's energy over the monoclinic's at 0 K, against the heats of that change in hot HfO2 and ZrO2: 28% too high on 2 values (mark 30%); the change is 98% off. This missed our marks.", "Whether the dopants with which one lab found a high remanent polarisation (Y, La, Sr, Ba, Nd, Sm and Er) favour polar over monoclinic HfO2, at 6.25%, more than those with a low one (Al, Ga, In, Mg, Co and Ni): 42 of 42 pairs go the right way. This met our marks. The order within either group wasn't tested.", "Which way HfO2's phases move with more Y, Sr, Ba, Mg or Ce, against experiment: 5 of 6 go the right way. This met our marks. The wrong one is Mg's.", "Other dopants weren't checked, nor the effects of vacancies or strain.", "VASP's r²SCAN+rVV10 differs by 6% on 23 energies (of 36 meV per formula unit on average).", "In undoped crystals, on 33 energies (of 47 meV per formula unit on average), the differences from the RPA are 6% for r²SCAN+rVV10, 33% for r²SCAN, 13% for PBEsol, 35% for LDA and 50% for HSE06.", "A doped cell's stress-free phases are searched twice, the second time harder. So a lower form may remain.", "Another quasi-random arrangement of the dopants changed 84 energies between phases by 24% on average, and 28 meV per formula unit at most."], "energy_over_the_polar_phase_meV_per_formula_unit": {"monoclinic (P2₁/c)": {"r²SCAN+rVV10": -8.3, "r²SCAN": -25.7, "PBEsol": -24.4, "LDA": -8.0, "HSE06": -36.9, "methods_agree_on_the_sign": "yes"}, "antipolar orthorhombic (Pbca)": {"r²SCAN+rVV10": -81.1, "r²SCAN": -75.0, "PBEsol": -75.6, "LDA": -80.8, "HSE06": -68.9, "methods_agree_on_the_sign": "yes"}, "tetragonal (P4₂/nmc)": {"r²SCAN+rVV10": -35.8, "r²SCAN": -28.9, "PBEsol": -35.5, "LDA": -59.3, "HSE06": -29.0, "methods_agree_on_the_sign": "yes"}, "best-oriented polar": {"r²SCAN+rVV10": -61.0, "r²SCAN": -58.8, "PBEsol": -58.2, "LDA": -61.2, "HSE06": -55.7, "methods_agree_on_the_sign": "yes"}}, "lowest_of_these": {"r²SCAN+rVV10": "antipolar", "r²SCAN": "antipolar", "PBEsol": "antipolar", "LDA": "antipolar", "HSE06": "antipolar"}, "changes": {"from": "ZrO2 with Y on 6.25% of the cation sites and compensating vacancies on 1.56% of the O sites, as a (001) film at 0% biaxial strain", "the monoclinic (P2₁/c) phase's energy over that of the polar phase in the film's named orientation, in meV per formula unit": {"r²SCAN+rVV10": 9.8, "r²SCAN": 6.8, "PBEsol": 11.2, "LDA": 14.4, "HSE06": 7.0, "methods_agree_on_the_sign": "yes"}, "the antipolar orthorhombic (Pbca) phase's energy over that of the polar phase in the film's named orientation, in meV per formula unit": {"r²SCAN+rVV10": -73.9, "r²SCAN": -71.8, "PBEsol": -70.5, "LDA": -73.4, "HSE06": -68.0, "methods_agree_on_the_sign": "yes"}, "the tetragonal (P4₂/nmc) phase's energy over that of the polar phase in the film's named orientation, in meV per formula unit": {"r²SCAN+rVV10": -43.9, "r²SCAN": -41.4, "PBEsol": -45.1, "LDA": -54.7, "HSE06": -44.0, "methods_agree_on_the_sign": "yes"}, "the best-oriented polar phase's energy over that of the polar phase in the film's named orientation, in meV per formula unit": {"r²SCAN+rVV10": -61.0, "r²SCAN": -58.8, "PBEsol": -58.2, "LDA": -61.2, "HSE06": -55.7, "methods_agree_on_the_sign": "yes"}, "the polar phase's gap, in eV": {"r²SCAN+rVV10": 0.0, "r²SCAN": 0.0, "PBEsol": -0.01, "LDA": -0.01, "HSE06": 0.0, "methods_agree_on_the_sign": "too close to tell"}, "the polar phase's last filled and first empty levels, in eV": {"HSE06": [0.08, 0.08]}}, "phases": {"polar orthorhombic (Pca2₁)": {"search": "PET-MAD relaxed 17 starts, of which 17 kept this phase, and r²SCAN+rVV10 refined 1.", "r²SCAN+rVV10": {"a_b_c_A": [5.122, 4.924, 5.22], "angles_deg": [89.7, 89.9, 90.0], "volume_per_cation_site_A3": 32.91, "by_element": {"Y": {"coordination": 6.3, "bond_A": 2.236, "bader_charge_e": 2.23}, "Zr": {"coordination": 6.7, "bond_A": 2.121, "bader_charge_e": 2.68}, "O": {"coordination": 3.4, "bond_A": 2.123, "bader_charge_e": -1.35}}, "mean_anion_shifts_from_fluorite_A": {"tetragonal_along_a": 0.328, "polar_along_c": 0.29, "antipolar_along_c": 0.287}, "mean_stress_in_the_plane_GPa": -14.5, "rms_shift_from_the_pure_phase_A": 0.1}, "r²SCAN": {"a_b_c_A": [5.137, 4.935, 5.231], "angles_deg": [89.6, 89.9, 90.0]}, "PBEsol": {"a_b_c_A": [5.107, 4.914, 5.21], "angles_deg": [89.6, 89.9, 90.0]}, "LDA": {"a_b_c_A": [5.064, 4.881, 5.175], "angles_deg": [89.6, 89.9, 90.0]}, "gap_eV": {"r²SCAN+rVV10": 3.73, "r²SCAN": 3.8, "PBEsol": 3.33, "LDA": 3.31, "HSE06": 4.84}, "lowest_sites_found": [{"what": "anion vacancy", "bonded_sites": ["Y", "Zr", "Zr"], "nearest_dopant_A": 2.0}]}, "monoclinic (P2₁/c)": {"search": "PET-MAD relaxed 20 starts, of which 20 kept this phase, and r²SCAN+rVV10 refined 4.", "r²SCAN+rVV10": {"a_b_c_A": [5.122, 4.924, 5.478], "angles_deg": [97.5, 90.1, 90.0], "volume_per_cation_site_A3": 34.25, "by_element": {"Y": {"coordination": 6.6, "bond_A": 2.243, "bader_charge_e": 2.23}, "Zr": {"coordination": 6.4, "bond_A": 2.109, "bader_charge_e": 2.67}, "O": {"coordination": 3.3, "bond_A": 2.116, "bader_charge_e": -1.34}}, "mean_stress_in_the_plane_GPa": -13.1}, "r²SCAN": {"a_b_c_A": [5.137, 4.935, 5.492], "angles_deg": [97.6, 90.1, 90.0]}, "PBEsol": {"a_b_c_A": [5.107, 4.914, 5.448], "angles_deg": [97.8, 90.0, 90.0]}, "LDA": {"a_b_c_A": [5.064, 4.881, 5.424], "angles_deg": [97.9, 90.0, 90.0]}, "gap_eV": {"r²SCAN+rVV10": 4.02, "r²SCAN": 4.07, "PBEsol": 3.58, "LDA": 3.54, "HSE06": 5.13}, "last_filled_and_first_empty_levels'_shifts_from_the_polar_phase_eV": {"HSE06": [-0.13, 0.16]}, "lowest_sites_found": [{"what": "anion vacancy", "bonded_sites": ["Zr", "Zr", "Zr"], "nearest_dopant_A": 3.4}]}, "antipolar orthorhombic (Pbca)": {"search": "PET-MAD relaxed 17 starts, of which 17 kept this phase, and r²SCAN+rVV10 refined 1.", "r²SCAN+rVV10": {"a_b_c_A": [5.122, 4.924, 5.322], "angles_deg": [90.2, 90.0, 90.0], "volume_per_cation_site_A3": 33.56, "by_element": {"Y": {"coordination": 6.4, "bond_A": 2.251, "bader_charge_e": 2.23}, "Zr": {"coordination": 6.7, "bond_A": 2.14, "bader_charge_e": 2.68}, "O": {"coordination": 3.4, "bond_A": 2.142, "bader_charge_e": -1.35}}, "mean_stress_in_the_plane_GPa": -3.8}, "r²SCAN": {"a_b_c_A": [5.137, 4.935, 5.332], "angles_deg": [90.2, 90.0, 90.0]}, "PBEsol": {"a_b_c_A": [5.107, 4.914, 5.31], "angles_deg": [90.2, 90.0, 90.0]}, "LDA": {"a_b_c_A": [5.064, 4.881, 5.273], "angles_deg": [90.2, 90.0, 90.0]}, "gap_eV": {"r²SCAN+rVV10": 3.83, "r²SCAN": 3.92, "PBEsol": 3.43, "LDA": 3.38, "HSE06": 4.93}, "last_filled_and_first_empty_levels'_shifts_from_the_polar_phase_eV": {"HSE06": [-0.22, -0.12]}, "lowest_sites_found": [{"what": "anion vacancy", "bonded_sites": ["Y", "Zr", "Zr"], "nearest_dopant_A": 2.0}]}, "tetragonal (P4₂/nmc)": {"search": "PET-MAD relaxed 19 starts, of which 19 kept this phase, and r²SCAN+rVV10 refined 3.", "r²SCAN+rVV10": {"a_b_c_A": [5.122, 4.924, 5.228], "volume_per_cation_site_A3": 32.97, "by_element": {"Y": {"coordination": 7.6, "bond_A": 2.294, "bader_charge_e": 2.25}, "Zr": {"coordination": 6.7, "bond_A": 2.143, "bader_charge_e": 2.69}, "O": {"coordination": 3.4, "bond_A": 2.151, "bader_charge_e": -1.35}}, "mean_stress_in_the_plane_GPa": -8.7, "rms_shift_from_the_pure_phase_A": 0.11, "share_of_Hf_and_Zr_with_eight_bonds_of_those_that_vacancies_allow": 0.99}, "r²SCAN": {"a_b_c_A": [5.137, 4.935, 5.253]}, "PBEsol": {"a_b_c_A": [5.107, 4.914, 5.205]}, "LDA": {"a_b_c_A": [5.064, 4.881, 5.139]}, "gap_eV": {"r²SCAN+rVV10": 4.31, "r²SCAN": 4.32, "PBEsol": 3.86, "LDA": 3.87, "HSE06": 5.43}, "last_filled_and_first_empty_levels'_shifts_from_the_polar_phase_eV": {"HSE06": [-0.07, 0.52]}, "lowest_sites_found": [{"what": "anion vacancy", "bonded_sites": ["Zr", "Zr", "Zr", "Zr"], "nearest_dopant_A": 4.2}]}, "best-oriented polar": {"search": "PET-MAD relaxed 18 starts, of which 18 kept this phase, and r²SCAN+rVV10 refined 1.", "r²SCAN+rVV10": {"a_b_c_A": [5.122, 4.924, 5.343], "angles_deg": [90.1, 89.9, 90.0], "volume_per_cation_site_A3": 33.69, "by_element": {"Y": {"coordination": 6.3, "bond_A": 2.25, "bader_charge_e": 2.23}, "Zr": {"coordination": 6.6, "bond_A": 2.135, "bader_charge_e": 2.68}, "O": {"coordination": 3.4, "bond_A": 2.138, "bader_charge_e": -1.35}}, "mean_stress_in_the_plane_GPa": -5.1}, "r²SCAN": {"a_b_c_A": [5.137, 4.935, 5.358], "angles_deg": [90.1, 89.9, 90.0]}, "PBEsol": {"a_b_c_A": [5.107, 4.914, 5.33], "angles_deg": [90.2, 89.9, 90.0]}, "LDA": {"a_b_c_A": [5.064, 4.881, 5.289], "angles_deg": [90.2, 89.9, 90.0]}, "gap_eV": {"r²SCAN+rVV10": 3.79, "r²SCAN": 3.85, "PBEsol": 3.39, "LDA": 3.35, "HSE06": 4.89}, "last_filled_and_first_empty_levels'_shifts_from_the_polar_phase_eV": {"HSE06": [-0.16, -0.11]}}, "non-polar orthorhombic (Pbcn)": {"not_found": "It wasn't found without stress, so it wasn't tried as a film."}}, "r²SCAN+rVV10_structure_of_the_polar_phase": {"cell_A": [[10.244, 0.0, 0.0], [0.0, 9.848, 0.0], [0.013, 0.063, 10.44]], "fractional_positions": {"Y": "0.0129 0.0049 0.0048; 0.2372 0.5096 0.2602", "Zr": "0.0160 0.0106 0.4979; 0.9824 0.2427 0.2492; 0.9813 0.2400 0.7499; 0.0169 0.5103 0.0003; 0.0138 0.5119 0.5030; 0.9850 0.7397 0.2496; 0.9820 0.7395 0.7494; 0.2367 0.0156 0.2532; 0.2313 0.0075 0.7466; 0.2598 0.2329 0.9835; 0.2655 0.2399 0.5032; 0.2326 0.5101 0.7482; 0.2651 0.7401 0.9969; 0.2649 0.7443 0.5018; 0.5150 0.0087 0.0044; 0.5170 0.0069 0.5037; 0.5022 0.2365 0.2594; 0.4859 0.2399 0.7518; 0.5134 0.5116 0.9959; 0.5130 0.5134 0.4963; 0.4823 0.7434 0.2472; 0.4834 0.7403 0.7491; 0.7403 0.0072 0.2503; 0.7344 0.0087 0.7523; 0.7658 0.2415 0.9996; 0.7682 0.2414 0.5020; 0.7307 0.5129 0.2482; 0.7317 0.5098 0.7475; 0.7673 0.7372 0.9952; 0.7660 0.7411 0.4993", "O": "0.1392 0.1542 0.1273; 0.1216 0.1556 0.3751; 0.1279 0.1486 0.6231; 0.1220 0.1495 0.8670; 0.0712 0.4063 0.1770; 0.1813 0.4148 0.4533; 0.0605 0.4159 0.6906; 0.1895 0.4146 0.9383; 0.1259 0.6569 0.1227; 0.1183 0.6504 0.3781; 0.1299 0.6486 0.6256; 0.1188 0.6441 0.8732; 0.0668 0.9185 0.2052; 0.1902 0.9211 0.4381; 0.0639 0.9113 0.6784; 0.1888 0.9072 0.9217; 0.3816 0.1391 0.1294; 0.3748 0.1080 0.3773; 0.3820 0.1054 0.6255; 0.3700 0.0974 0.8744; 0.4159 0.3552 0.4031; 0.3142 0.3358 0.6851; 0.4310 0.3387 0.9317; 0.3810 0.6058 0.1226; 0.3727 0.6172 0.3802; 0.3792 0.6023 0.6249; 0.3688 0.6038 0.8723; 0.3201 0.8522 0.1707; 0.4345 0.8449 0.4278; 0.3170 0.8386 0.6795; 0.4397 0.8366 0.9324; 0.6362 0.1456 0.1281; 0.6238 0.1442 0.3809; 0.6322 0.1477 0.6285; 0.6155 0.1463 0.8794; 0.5497 0.4123 0.1765; 0.6735 0.4055 0.4237; 0.5629 0.4100 0.6745; 0.6811 0.4106 0.9279; 0.6289 0.6482 0.1240; 0.6184 0.6490 0.3734; 0.6278 0.6470 0.6220; 0.6200 0.6476 0.8719; 0.5645 0.9186 0.1873; 0.6866 0.9119 0.4325; 0.5642 0.9126 0.6832; 0.6837 0.9142 0.9368; 0.8788 0.1109 0.1317; 0.8702 0.1042 0.3777; 0.8804 0.1022 0.6250; 0.8632 0.1089 0.8723; 0.8105 0.3430 0.1827; 0.9315 0.3421 0.4305; 0.8139 0.3398 0.6787; 0.9370 0.3361 0.9354; 0.8789 0.6017 0.1239; 0.8665 0.6029 0.3730; 0.8777 0.6034 0.6246; 0.8680 0.5948 0.8728; 0.8189 0.8404 0.1744; 0.9357 0.8368 0.4342; 0.8117 0.8372 0.6812; 0.9295 0.8289 0.9219"}}, "run_times": ["one phase's search with PET-MAD, and its r²SCAN+rVV10 relaxations in our DFT code, 5 runs (95 atoms): 616 to 1,074 s each on 4 vCPUs (AMD EPYC).", "one phase's search with PET-MAD, and its r²SCAN+rVV10 relaxations in our DFT code, 5 runs (95 atoms): 674 to 1,140 s each on 8 vCPUs (AMD EPYC).", "tighter r²SCAN+rVV10 relaxations of the phases in our DFT code, 6 runs (95 atoms): 45 to 87 s each on 8 vCPUs (AMD EPYC, Intel Xeon).", "one phase's r²SCAN+rVV10 relaxations in our DFT code as a clamped film, with starts and steps from PET-MAD, 5 runs (95 atoms): 148 to 489 s each on 8 vCPUs (AMD EPYC, Intel Xeon).", "r²SCAN+rVV10 single points in our DFT code, with a search for lower electronic states and Bader charges (95 atoms): 937 s on 8 vCPUs (AMD EPYC).", "the phases, bands and saddle relaxed again in r²SCAN, in our DFT code, with steps from PET-MAD (95 atoms): 4,707 s on 8 vCPUs (Intel Xeon).", "tighter r²SCAN relaxations of the phases in our DFT code (95 atoms): 1,165 s on 8 vCPUs (Intel Xeon).", "r²SCAN single points in our DFT code, with a search for lower electronic states (95 atoms): 628 s on 8 vCPUs (AMD EPYC).", "the phases, bands and saddle relaxed again in PBEsol, in our DFT code, with steps from PET-MAD (95 atoms): 900 s on 8 vCPUs (AMD EPYC).", "tighter PBEsol relaxations of the phases in our DFT code (95 atoms): 123 s on 8 vCPUs (AMD EPYC).", "PBEsol single points in our DFT code, with a search for lower electronic states (95 atoms): 253 s on 8 vCPUs (Intel Xeon).", "the phases, bands and saddle relaxed again in LDA, in our DFT code, with steps from PET-MAD (95 atoms): 1,038 s on 8 vCPUs (AMD EPYC).", "tighter LDA relaxations of the phases in our DFT code (95 atoms): 646 s on 8 vCPUs (Intel Xeon).", "LDA single points in our DFT code, with a search for lower electronic states (95 atoms): 196 s on 8 vCPUs (Intel Xeon).", "HSE06 single points in our DFT code, with a search for lower electronic states (95 atoms): 3,745 s on 16 vCPUs (Intel Xeon)."]}